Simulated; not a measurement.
{"formula": "Cu2MgSnS4", "space_group": "I-42m", "property": "point defect", "of": {"defect": "Mg on Cu's site"}, "method": {"name": "HSE06 supercell at one k-point, with the atoms held where r²SCAN left them after a search in PBEsol, and corrected for its size", "program": "VASP 6.6.1, with our DFT code for the band gap and the permittivities, and pydefect 0.10.1 for the correction"}, "notes": ["Charges from +1 to −1 were calculated, in a supercell of 48 atoms whose images lie 10.3 Å apart. There, at one mean-value k-point, away from Γ, VASP relaxed ten defect structures with PBEsol, and then, with r²SCAN, the best at each charge that the defect held. A relaxation stops, often at its first step in the second functional, once it is predicted to gain under 4 meV more in the first or 8 meV in the second, and that gain is counted. One that runs out of steps may have up to 50 meV left. The size correction (after Kumagai and Oba) uses a static permittivity of 9.9 to 10.2 by axis.", "Only the nearest neighbours are listed, so longer bonds may be left out.", "The remaining notes are on the crystal's structure and ground state.", "r²SCAN puts Cu's and Ag's filled d levels too high, so such a compound's gap is typically 0.6 to 1.1 eV too narrow, and can close."], "caution": "Some of these results are doubtful; see the notes after them.", "structure": {"cell": {"a": 5.523, "c": 10.813}, "sites": [["Cu", "4d", 0, 0.5, 0.25], ["Mg", "2a", 0, 0, 0], ["Sn", "2b", 0, 0, 0.5], ["S", "8i", 0.2484, 0.2484, 0.3641]], "relaxed_in": "r²SCAN", "starting_structure": "a calculated one, made by putting other elements into a structure from the Materials Project or the Crystallography Open Database and relaxing it with the learned potential PET-OMat"}, "values": {"host_band_gap_eV": 1.48, "stable_charges": [1, 0], "further_charges_may_be_stable": true, "transition_levels": [{"charges": "+1/0", "above_valence_band_eV": null, "below_conduction_band_eV": null}]}, "ground_state": {"method": "r²SCAN", "program": "our DFT code", "energy_above_hull_meV_per_atom": 19, "magnetic_order": "none"}, "notes_on_the_results": {"notes": ["VASP then ran HSE06 on two of the defect's structures and on the perfect cell, with the atoms held. Those are the states that were stable in r²SCAN or might become so, and the hybrid hasn't tested any other charge. The valence-band top is the perfect cell's highest level, moved by r²SCAN's step from its k-point to the true top, and the gap of 1.5 eV is HSE06's by our DFT code. These values leave out spin–orbit coupling, which narrows the ground state's gap by 0.03 eV.", "As the Fermi level rises through the gap, the defect's charge goes from +1 to 0. (+1/0) isn't settled: at a charge of 0, the search for a trapped electron found only one that has at most a quarter of its orbital on any one atom, and whose depth this method can't give. It isn't known whether the defect can turn negative.", "Counting from the valence-band top, the study from r²SCAN's energies, in the same gap, has (+1/0) not settled.", "At a charge of +1, it has 4 S at 2.42 Å, where Cu had 4 S at 2.31 Å.", "At a charge of −1 the extra electrons spread widely from each of the search's usual starting structures that settled in PBEsol, whose conduction band lies too low. So three distorted starting structures were relaxed again at a k-point where that band lies 0.28 eV higher. None gave a settled structure with those electrons localised in the gap. A DX centre isn't ruled out.", "These further numbers aren't settled. By HSE06's own states, at +1 and 0, (+1/0) lies 0.36 eV inside the conduction band. The energy of an electron in a wide orbital depends on the cell. At its one k-point, the perfect crystal's lowest empty level lies 0.76 eV above the conduction-band bottom, and the electron gains up to 0.13 eV by exchange with itself."], "on_the_method": {"known_error": "This sort of defect wasn't checked systematically, but donors' levels deeper than 0.1 eV were 0.3 eV from measured ones on average, and anion vacancies' 0.5 eV."}}, "run_times": {"this_property": ["Our DFT code, HSE06 single point with band energies (8 atoms, 5×5×5 k-mesh, bands at 1 k-point): 47 s on 16 vCPUs (AMD EPYC).", "Our DFT code, r²SCAN single point with band energies (8 atoms, 147 k-points, bands at 4 k-points): 9 s on 4 vCPUs (AMD EPYC).", "Our DFT code, r²SCAN DFPT Γ-point phonons, permittivity and Born charges with their ground state (8 atoms, 245 k-points, 980-point k-mesh for the density and further k-points of its own for the field's response): 80 s on 16 vCPUs (AMD EPYC).", "pydefect, finite-size charge corrections, 13 runs: 1 to 2 s each on 4 vCPUs (Intel Xeon), summing to 24 s.", "Its runs, timed or not, include those on the perfect crystal, and the semilocal search for the defect's structures."]}}